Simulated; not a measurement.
{"material": "TiAl(101) on MgF₂(101) (rutile structure)", "family": "metal films on oxides and halides", "design": {"metal": "TiAl(101)", "substrate": "MgF2(101)"}, "interface": "TiAl(101) on MgF₂(101) (rutile structure)", "metal_structure": "L1₀", "model": "A clean film on a clean face, at 0 K. It is strained to a common cell with at least six of its atoms to a layer, and never to a smaller one or a multiple of that, even where the two lattices match, so it usually meets the face at many different sites. The work of adhesion is the work to part them, or twice the metal's surface energy if that is less. The contact angle follows from it by the Young–Dupré equation.", "method": "r²SCAN+rVV10 with PAW at 450 eV, in the DFT code. The learned potential PET-MAD searched for the face's reconstruction and the film's placing, and DFT relaxed the lowest that it found, with the ceramic's lower half held and the film's outer layers rigid. There is no dipole correction. Each material's crystal and surface energy, and an insulator's band edges, were calculated once beforehand, and aren't among this design's timed runs.", "check_against_measurements": {"summary": "The work of adhesion was compared with published wetting, mostly read at second hand (Harding 1970, Ogino 1973, Li 1992, Gladkikh 2015, and others). Nearly all is of liquid drops, whose works were divided by 0.78, the median ratio of the liquids' measured tensions to the calculated surface energies. On 46 pairs, changes were 0.73 J/m² off, against 0.84 for predicting none, but changes of substrate alone were no better than predicting none, and Fe, Co and Ni on silica came out about 1 J/m² too low. So the least change is supported only for a change of metal. A single contact angle, fitted to all pairs, does better, at 0.60. Pairs that reacted in the laboratory were left out, though some are allowed here, such as Ti on MgO. The angle was not scored, and the height and the barrier are unchecked. Three pairs that were found later, on Y₂O₃ and BaTiO₃, were missed by 0.4 to 0.6 J/m², and leave those figures nearly as they are. Only 16 of the listed crystals were compared, so the rest are unchecked, as are films of Sb, Bi and compounds.", "properties": {"work of adhesion": {"bar": "missed, with an error in a change of 0.73 J/m² where at most 0.45 was allowed, and 73% of signs right where 80% were needed", "least_change_taken_as_resolved": "0.8 J/m²"}}, "failed": {"a work of adhesion's change between two substrates": "an error in a change of 0.68 J/m², against a bar of 0.45 and 0.60 for predicting no change"}}, "known_limit": "The work to part is the strained film's, while the metal's surface energy is the unstrained one. The contact angle, the cap on the work of adhesion and any interface energy therefore mix the two, and may be biased where the strain changes the film's area by over 5%, as it does in this cell. The size of that bias wasn't calculated.", "warnings": ["The film is perfectly ordered, and none of its elements is let gather at a face. Its contact angle is only formal."], "work_of_adhesion_J_per_m2": 0.71, "work_to_part_J_per_m2": 0.71, "work_to_part_before_sides_relax_J_per_m2": 1.01, "work_to_part_by_PET_MAD_J_per_m2": 0.52, "given_back_as_sides_relax_J_per_m2": {"film": 0.16, "ceramic": 0.14}, "contact_angle_degrees": 131, "metal_surface_energy_J_per_m2": 2.05, "ceramic_surface_energy_mean_of_both_faces_J_per_m2": 1.01, "first_layer_above_highest_ceramic_atom_angstrom": 2.24, "first_layer_to_nearest_ceramic_atom": {"Al–F": {"least_angstrom": 2.32, "mean_angstrom": 2.98, "film_atoms": 4, "film_atoms_near_the_least": 2, "near_means_within_angstrom": 0.35}, "Al–Mg": {"least_angstrom": 3.29, "mean_angstrom": 3.37, "film_atoms": 4, "film_atoms_near_the_least": 4, "near_means_within_angstrom": 0.35}, "Ti–F": {"least_angstrom": 2.05, "mean_angstrom": 2.83, "film_atoms": 4, "film_atoms_near_the_least": 2, "near_means_within_angstrom": 0.35}, "Ti–Mg": {"least_angstrom": 3.3, "mean_angstrom": 3.41, "film_atoms": 4, "film_atoms_near_the_least": 4, "near_means_within_angstrom": 0.35}}, "in_the_top_angstrom_of_a_cell_of_the_bare_face": "2 F and 2 Mg", "area_angstrom2": 50.8, "film_principal_strains": [-0.0266, -0.0574], "angle_as_laid_between_film_shortest_in_plane_bond_and_face_shortest_repeat_degrees": 30.9, "k_mesh": [5, 3, 1], "electron_barrier_with_HSE06_edges_eV": 2.75, "ceramic_HSE06_gap_on_its_mesh_eV": 9.54, "barrier_range_over_the_middle_atoms_eV": 0.19, "barrier_definition": "The bulk's HSE06 conduction edge, lined up on the electrostatic potential at the slab's middle atoms, less the slab's r²SCAN+rVV10 Fermi level. The range is the span of those atoms' line-ups. That span is between single sites of a thin, relaxed slab, and isn't the mean's error. In 173 test designs the innermost atoms alone moved the mean by at most about 0.25 eV.", "bulk_HSE06_and_r2SCAN_edges_seconds_on_16_CPUs": 7, "crystals": ["TiAl is indexed in P4/mmm, with a = 2.806 Å, c = 4.057 Å, as DFT relaxed it. It started from the Materials Project's entry mp-1953, which PET-MAD relaxed first."], "structure_relaxed_by_PET_MAD": {"cell_angstrom": [[-5.516, 0.0, 0.0], [0.0, -9.209, 0.0], [0.0, 0.0, 29.449]], "elements": ["F", "F", "F", "F", "Mg", "Mg", "Mg", "Mg", "F", "F", "F", "F", "F", "F", "F", "F", "Mg", "Mg", "Mg", "Mg", "F", "F", "F", "F", "F", "F", "F", "F", "Mg", "Mg", "Mg", "Mg", "F", "F", "F", "F", "F", "F", "F", "F", "Mg", "Mg", "Mg", "Mg", "F", "F", "F", "F", "Ti", "Ti", "Ti", "Ti", "Al", "Al", "Al", "Al", "Ti", "Ti", "Ti", "Ti", "Al", "Al", "Al", "Al", "Ti", "Ti", "Ti", "Ti", "Al", "Al", "Al", "Al", "Ti", "Ti", "Ti", "Ti", "Al", "Al", "Al", "Al"], "positions_angstrom": [[-4.519, -1.383, 5.502], [-4.519, -5.987, 5.502], [-1.76, -0.919, 5.5], [-1.76, -5.523, 5.5], [-0.538, -2.17, 6.284], [-0.538, -6.774, 6.284], [-3.295, -4.739, 6.286], [-3.295, -0.135, 6.286], [-2.177, -3.202, 6.948], [-2.177, -7.807, 6.948], [-4.936, -3.704, 6.948], [-4.936, -8.308, 6.948], [-0.666, -1.396, 8.078], [-0.666, -6.0, 8.078], [-3.423, -0.907, 8.079], [-3.423, -5.511, 8.079], [-2.265, -2.331, 8.786], [-2.265, -6.935, 8.786], [-5.024, -4.577, 8.784], [-5.024, -9.181, 8.784], [-3.857, -3.21, 9.56], [-3.857, -7.815, 9.56], [-1.098, -3.696, 9.56], [-1.098, -8.3, 9.56], [-2.319, -1.421, 10.593], [-2.321, -6.016, 10.596], [-5.075, -0.879, 10.596], [-5.084, -5.489, 10.596], [-3.935, -2.292, 11.326], [-3.936, -6.907, 11.305], [-1.18, -4.592, 11.314], [-1.176, -0.009, 11.324], [-0.022, -3.182, 12.092], [-0.01, -7.815, 12.111], [-2.765, -3.682, 12.124], [-2.784, -8.321, 12.083], [-4.035, -1.366, 13.175], [-3.976, -6.029, 13.131], [-1.277, -0.931, 13.165], [-1.223, -5.461, 13.151], [-0.114, -2.328, 13.882], [-0.103, -6.885, 13.853], [-2.868, -4.608, 13.877], [-2.876, -9.167, 13.87], [-1.651, -3.28, 14.697], [-1.64, -7.83, 14.513], [-4.427, -3.691, 14.539], [-4.402, -8.193, 14.67], [-5.836, -5.737, 17.122], [-7.211, -3.42, 16.776], [-4.425, -8.062, 16.755], [-8.585, -10.347, 17.148], [-4.463, -3.432, 16.82], [-5.824, -10.344, 16.926], [-8.588, -5.736, 16.906], [-7.199, -8.037, 16.733], [-8.567, -4.123, 19.248], [-4.418, -11.03, 19.337], [-7.184, -6.433, 19.308], [-5.804, -8.727, 19.238], [-5.807, -4.119, 19.281], [-7.167, -11.044, 19.296], [-4.418, -6.439, 19.288], [-8.557, -8.721, 19.283], [-4.43, -4.861, 21.641], [-5.809, -11.768, 21.641], [-8.568, -7.163, 21.641], [-7.188, -9.466, 21.641], [-7.188, -4.861, 21.641], [-8.568, -11.768, 21.641], [-5.809, -7.163, 21.641], [-4.43, -9.466, 21.641], [-5.769, -5.606, 23.948], [-7.148, -3.304, 23.948], [-4.39, -7.908, 23.948], [-8.527, -10.21, 23.948], [-4.39, -3.304, 23.948], [-5.769, -10.21, 23.948], [-8.527, -5.606, 23.948], [-7.148, -7.908, 23.948]]}, "structure_relaxed_by_DFT": {"cell_angstrom": [[-5.516, 0.0, 0.0], [0.0, -9.209, 0.0], [0.0, 0.0, 29.449]], "elements": ["F", "F", "F", "F", "Mg", "Mg", "Mg", "Mg", "F", "F", "F", "F", "F", "F", "F", "F", "Mg", "Mg", "Mg", "Mg", "F", "F", "F", "F", "F", "F", "F", "F", "Mg", "Mg", "Mg", "Mg", "F", "F", "F", "F", "F", "F", "F", "F", "Mg", "Mg", "Mg", "Mg", "F", "F", "F", "F", "Ti", "Ti", "Ti", "Ti", "Al", "Al", "Al", "Al", "Ti", "Ti", "Ti", "Ti", "Al", "Al", "Al", "Al", "Ti", "Ti", "Ti", "Ti", "Al", "Al", "Al", "Al", "Ti", "Ti", "Ti", "Ti", "Al", "Al", "Al", "Al"], "positions_angstrom": [[-4.519, -1.383, 5.502], [-4.519, -5.987, 5.502], [-1.76, -0.919, 5.5], [-1.76, -5.523, 5.5], [-0.538, -2.17, 6.284], [-0.538, -6.774, 6.284], [-3.295, -4.739, 6.286], [-3.295, -0.135, 6.286], [-2.177, -3.202, 6.948], [-2.177, -7.807, 6.948], [-4.936, -3.704, 6.948], [-4.936, -8.308, 6.948], [-0.666, -1.396, 8.078], [-0.666, -6.0, 8.078], [-3.423, -0.907, 8.079], [-3.423, -5.511, 8.079], [-2.265, -2.331, 8.786], [-2.265, -6.935, 8.786], [-5.024, -4.577, 8.784], [-5.024, -9.181, 8.784], [-3.857, -3.21, 9.56], [-3.857, -7.815, 9.56], [-1.098, -3.696, 9.56], [-1.098, -8.3, 9.56], [-2.32, -1.425, 10.57], [-2.324, -6.019, 10.576], [-5.075, -0.881, 10.57], [-5.083, -5.493, 10.574], [-3.934, -2.29, 11.343], [-3.937, -6.919, 11.315], [-1.177, -4.596, 11.322], [-1.173, -0.023, 11.34], [-0.056, -3.15, 12.044], [-0.026, -7.81, 12.083], [-2.778, -3.704, 12.091], [-2.806, -8.36, 12.044], [-4.044, -1.366, 13.149], [-3.981, -6.062, 13.104], [-1.291, -0.953, 13.142], [-1.225, -5.455, 13.125], [-0.119, -2.344, 13.872], [-0.119, -6.886, 13.846], [-2.893, -4.634, 13.849], [-2.881, -9.176, 13.855], [-1.679, -3.296, 14.682], [-1.669, -7.818, 14.424], [-4.455, -3.731, 14.4], [-4.422, -8.218, 14.626], [-5.814, -5.711, 17.133], [-7.194, -3.412, 16.731], [-4.405, -8.045, 16.681], [-8.55, -10.325, 17.16], [-4.441, -3.402, 16.99], [-5.789, -10.336, 16.981], [-8.574, -5.718, 16.954], [-7.173, -8.009, 16.74], [-8.533, -4.118, 19.298], [-4.384, -11.013, 19.407], [-7.163, -6.423, 19.359], [-5.786, -8.714, 19.246], [-5.78, -4.109, 19.297], [-7.143, -11.034, 19.302], [-4.4, -6.427, 19.294], [-8.54, -8.709, 19.286], [-4.431, -4.86, 21.654], [-5.81, -11.766, 21.654], [-8.568, -7.162, 21.654], [-7.19, -9.464, 21.654], [-7.189, -4.86, 21.654], [-8.568, -11.766, 21.654], [-5.81, -7.162, 21.654], [-4.431, -9.464, 21.654], [-5.77, -5.605, 23.962], [-7.149, -3.303, 23.962], [-4.391, -7.907, 23.962], [-8.528, -10.209, 23.962], [-4.391, -3.303, 23.962], [-5.77, -10.209, 23.962], [-8.528, -5.605, 23.962], [-7.149, -7.907, 23.962]]}, "run_times": ["search of a film's placings with PET-MAD (80 atoms): 88 s on 16 vCPUs (AMD EPYC).", "r²SCAN+rVV10 relaxation of a slab, 5 runs (32 to 80 atoms): 29 to 154 s each on 16 vCPUs (AMD EPYC, Intel Xeon).", "r²SCAN+rVV10 levels of a slab (80 atoms): 40 s on 16 vCPUs (AMD EPYC)."]}